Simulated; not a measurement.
{"formula": "Mn2GaC", "space_group": "P6_3/mmc", "property": "optical response and colour of a metal", "method": {"name": "r²SCAN", "program": "dft", "known_error": "In our tests on 21 metals, its reflectance near 633 nm missed the measured one by 4 percentage points in the median, but by 19 to 28 in copper, TiN and AuAl₂, and in an earlier test by 38 in VN."}, "notes": ["The spectrum is that of independent particles, without local fields or spin–orbit coupling. The free electrons' damping isn't calculated, but taken as 0.1 eV. The transitions between bands are smeared by 0.1 eV, and their lifetimes, which would smooth peaks and dips, are left out.", "A reflectance is a flat surface's at normal incidence, and the colour is that of its mirror reflection in daylight. They and ε are means over polarisations. The film is free-standing and has that mean ε, and the sunlight is AM1.5G. The sphere is far smaller than the wavelength, and a value for a range is a mean over photon energy.", "These are the figures of the magnetic order that is given, and can change much with that order. The plasma energy and colour can be far off if the moments are false.", "The lowest plasmon is taken as the first energy at which ε₁ rises through zero with an ε₂ under 2, or under 5 if that zero is sharp. The strongest peak of energy loss can lie far higher. Over 8 eV ε₁ often grazes zero, so the plasmon can be many eV wide, and another zero could have counted. Its energy hasn't been tested against measurement.", "The remaining notes are on the crystal's structure and ground state.", "r²SCAN can give a metal moments that are too large, or that the real one lacks, and can choose the wrong order."], "structure": {"cell": {"a": 2.881, "c": 12.56}, "sites": [["Mn", "4f", "1/3", "2/3", 0.5855], ["Ga", "2c", "1/3", "2/3", 0.25], ["C", "2a", 0, 0, 0]], "relaxed_in": "r²SCAN", "starting_structure": "a calculated one, made by putting other elements into a structure from the Materials Project or the Crystallography Open Database and relaxing it with the learned potential PET-OMat"}, "values": {"unscreened_plasma_energy_of_free_electrons_eV": 2.62, "least_unscreened_plasma_energy_over_polarisations_eV": 2.13, "polarisation_of_plasmon_and_onset": "across c", "lowest_plasmon_eV": 13.41, "interband_onset_eV": null, "reflectance_percent": {"450 nm": 46, "550 nm": 57, "633 nm": 54, "650 nm": 54}, "permittivity_at_633_nm": {"ε1": 9.4, "ε2": 27}, "interband_ε2": {"0.5 eV": 37, "0.75 eV": 29, "1 eV": 29, "1.25 eV": 28, "1.5 eV": 28, "2 eV": 27, "3 eV": 15, "5 eV": 15}, "colour_CIELAB": {"L*": 79, "a*": -3, "b*": 8, "C*": 9}, "sunlight_absorbed_by_an_opaque_piece_percent": 46, "daylight_through_a_10_nm_film_percent": 18, "width_of_hyperbolic_range_eV": 0.0, "absorption_of_a_small_sphere_in_water_um2_per_um3": {"400 to 700 nm": 12, "700 to 1350 nm": 3.9}, "mean_interband_ε2_from_800_to_2500_nm": 29}, "ground_state": {"method": "r²SCAN", "program": "dft", "energy_above_hull_meV_per_atom": 0, "magnetic_order": "antiferromagnetic"}, "notes_on_the_results": {"notes": ["The free electrons' plasma energy is 2.62 eV (2.8 across c and 2.1 along c). The plasmon is given for light polarised across c, where the crystal conducts best. That polarisation's ε₁ first rises through zero at 0.49 eV, but with an ε₂ of 35 that is too damped to count as a plasmon. The lowest zero that is sharp, or has little loss, is the plasmon at 13.41 eV.", "Up to 8 eV, the mean ε₂ of the transitions between bands has a local peak of 15 at 5.0 eV. For light polarised across c, the ε₂ of the transitions between bands is already over 1 at 0.3 eV, the lowest energy that is looked at, so no onset is given. A clear window, in which it stays under 1 just above the plasmon, is looked for only where the plasmon lies under 5 eV.", "At 633 nm, depending on the polarisation, it reflects 56% across c and 51% along c, a contrast of 4 points by the unrounded values.", "Between 0.5 and 5 eV, a small sphere of it in water absorbs with its most prominent peak at 4.60 eV, where its cross-section for each volume is 40 μm² per μm³ and ε is −0.68 + 10i for the polarisation that absorbs most. The sphere's plasmon needs ε₁ near −3.5 and a small ε₂.", "From 3.93 eV to 4.53 eV, ε₁ is negative for one polarisation and positive for another, and that is the widest of several such stretches. But to count as hyperbolic it has to be larger in size than ε₂ in both, and no such range is 0.05 eV wide. Within that stretch it comes nearest at 4.39 eV, where ε is −2.5 + 13i across c and 3.2 + 17i along c."]}, "run_times": {"this_property": ["r²SCAN single point with independent-particle optics (8 atoms, 1,156 k-points, 51 empty bands, k·p interpolation between the k-points, spin-polarised): 18 min on 16 vCPUs (AMD EPYC)."]}}